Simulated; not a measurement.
{"formula": "PdInGe", "space_group": "F-43m", "property": "orbital make-up of the electronic states", "method": {"name": "r²SCAN, with Löwdin's projections of the states", "program": "our DFT code", "known_error": "In our tests on 61 crystals, our DFT code and VASP agreed within 0.05 eV on a centre and 1 point on a share nine times in ten, but another choice of orbitals often changes a share by 10 to 60% of itself, and typically moves a centre by 0.1 eV, or by 0.3 for an early metal's d and 0.7 for a metal's p."}, "notes": ["Our DFT code projects the states on free atoms' orbitals, made orthogonal by Löwdin's method, and our own script averages over energy, so counts and shares are approximate.", "A shell's centre is the mean energy of the middle 80% of its filled states, over all its element's atoms, and its marks are the means around their 10% and 90% points. Its count includes its share of the bonds, so a formally empty shell has one too.", "Energies are from the Fermi level, and states are counted down to −12 eV, or −17 for In 5s, In 5p, Ge 4s and Ge 4p. A shell may have gaps between its marks, so its centre is a mean and needn't be a level. Weight in a distant band can pull a mark far out, and the centre too.", "Densities of states are of both spins, and are converged to about 5%, except beside narrow peaks and in dips. Those at the Fermi level are averaged over about 0.1 eV, so beside a steep edge they take in its tail.", "The rest of the states lies in shells that aren't named, such as most elements' outer s, or in no orbital, as between the atoms. Most metals' empty p shells aren't projected on, so their neighbours' counts and shares take in part of that weight.", "These states are calculated without spin–orbit coupling, which would split In 5p."], "structure": {"cell": {"a": 6.207}, "sites": [["Pd", "4a", 0, 0, 0], ["In", "4c", 0.25, 0.25, 0.25], ["Ge", "4d", 0.75, 0.75, 0.75]], "relaxed_in": "r²SCAN", "starting_structure": "a calculated one from the Open Quantum Materials Database"}, "values": {"filled_shells": {"Pd 4d": {"electrons_per_atom": 9.3, "centre_eV": -3.72, "lower_mark_eV": -5.3, "upper_mark_eV": -2.2}, "In 5s": {"electrons_per_atom": 1.1, "centre_eV": -5.88, "lower_mark_eV": -8.9, "upper_mark_eV": -1.6}, "In 5p": {"electrons_per_atom": 1.8, "centre_eV": -3.98, "lower_mark_eV": -9.5, "upper_mark_eV": -0.7}, "Ge 4s": {"electrons_per_atom": 1.5, "centre_eV": -8.28, "lower_mark_eV": -10.3, "upper_mark_eV": -1.9}, "Ge 4p": {"electrons_per_atom": 2.6, "centre_eV": -3.31, "lower_mark_eV": -6.6, "upper_mark_eV": -0.6}}, "states_at_the_fermi_level_per_eV_per_atom": 0.32, "mean_states_per_eV_per_atom_in_ranges_from_the_fermi_level": {"−1.5 to 0 eV": 0.41, "−0.3 to 0 eV": 0.31, "0 to 0.3 eV": 0.34, "0 to 1.5 eV": 0.32}, "shares_at_the_fermi_level_percent": {"Ge 4p": 47, "In 5p": 24, "Pd 4d": 15, "In 5s": 5, "Ge 4s": 5, "the rest": 5}, "states_at_the_fermi_level_per_eV_per_atom_of_its_element": {"Pd 4d": 0.14, "In 5s": 0.044, "In 5p": 0.23, "Ge 4s": 0.044, "Ge 4p": 0.45}}, "ground_state": {"method": "r²SCAN", "program": "our DFT code", "energy_above_hull_meV_per_atom": 100, "magnetic_order": "none"}, "notes_on_the_results": {"notes": ["Within 1.5 eV of the Fermi level the density of states, per eV and atom and averaged over about 0.1 eV, is highest (0.60) at −1.20 eV. Within 1.5 eV of the Fermi level it is lowest (0.29) at +1.05 eV."]}, "run_times": {"this_property": ["Our DFT code, r²SCAN single point with density of states (3 atoms, 10×10×10 k-mesh, 18×18×18 k-mesh for the density of states): 17 s on 4 vCPUs (AMD EPYC)."]}}